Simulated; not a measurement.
{"formula": "MnAl", "space_group": "P4/mmm", "property": "dilute substitutional solute", "of": {"solute": "Sn"}, "method": {"name": "r²SCAN supercell, relaxed in a fixed cell and corrected for its strain", "program": "dft", "known_error": "In pure non-magnetic metals, plain r²SCAN missed 22 measured heats of solution by 0.13 eV on average and up to 0.5, 32 changes of volume by 0.6 Å³ and up to 3.8, with transition metals' the worst, and 18 bindings with a vacancy by 0.07 eV and up to 0.2, and all three heats at saturation were 0.3 to 0.7 eV too high; no compound was checked; no magnet was checked in this functional."}, "notes": ["One atom of Sn took the place of one of Al or Mn in an antiferromagnetic supercell of 64 atoms that repeats every 10.6 Å, and the atoms were relaxed in the fixed cell. Each of two unlike sites was calculated.", "No site between the atoms was calculated. Each relaxation kept its starting symmetry, so a lower form with less would have been missed. Zero-point motion and the entropy of vibrations are left out.", "The remaining notes are on the crystal's structure and ground state.", "r²SCAN can give a metal moments that are too large, or that the real one lacks, and can choose the wrong order.", "r²SCAN's large moments on Mn made several metals' volumes over 5% too large in our tests."], "caution": "Some of these results are doubtful; see the notes after them.", "structure": {"cell": {"a": 2.786, "c": 3.578}, "sites": [["Mn", "1a", 0, 0, 0], ["Al", "1d", 0.5, 0.5, 0.5]], "relaxed_in": "r²SCAN", "starting_structure": "a calculated one from the Materials Project"}, "values": {"replaces": "Al", "heat_of_solution_from_its_element_eV": 0.37, "chemical_potential_of_the_replaced_atom_for_that_heat_from_its_element_eV": -0.6, "heat_of_solution_at_saturation_eV": 0.43, "change_of_volume_Å3_per_solute_atom": 9.3}, "ground_state": {"method": "r²SCAN", "program": "dft", "energy_above_hull_meV_per_atom": 0, "magnetic_order": "antiferromagnetic"}, "notes_on_the_results": {"notes": ["Its heat of solution on Al is 0.37 eV, counted from grey Sn (space group Fd-3m). That is for the growth of the host that favours the solute most, with a chemical potential, counted from the element at 0 K, of −0.60 eV for Al, in equilibrium with solid Mn₃Al from our own calculations. It would be 1.44 eV on Mn, in the growth that favours each. So those differences aren't site preferences. In a growth in which the host is poorest in Al, the Sn prefers the site of Al to that of Mn by 1.51 eV. In a growth in which the host is poorest in Mn, the Sn prefers the site of Al to that of Mn by 0.62 eV. At saturation the heat on Al is 0.43 eV, with chemical potentials, counted from the elements at 0 K, of 0.00 eV for Sn and −0.55 eV for Al, in equilibrium with elemental Sn and solid Mn₃Sn₂ from the Materials Project. The higher that is, the less dissolves. r²SCAN puts grey tin about 0.1 eV too low beside the metal, which raises a heat that is counted from it.", "Relaxing moves the nearest atoms: 8 Mn by 0.05 Å outwards on average; 4 Al by 0.05 Å outwards on average. By the cell's stress and the host's bulk modulus, each atom of Sn would swell the crystal by 9.3 Å³, or 67% of a mean atom's volume. For the fixed cell's strain, 0.02 eV has been taken off its energy there. For so large a misfit, larger cells changed the heats by up to 0.2 eV in our tests. The Sn has next to no moment."]}, "run_times": {"this_property": ["Choice of a supercell: 2 s on 16 vCPUs (Intel Xeon).", "r²SCAN single point, 3 runs (4 atoms, 3,072 k-points, spin-polarised): 11 to 13 s each on 4 vCPUs, summing to 36 s.", "r²SCAN single point, 2 runs (64 atoms, 192 k-points, spin-polarised): 2.2 to 2.9 min each on 16 vCPUs (AMD EPYC).", "r²SCAN relaxation in a fixed cell, 4 runs (64 atoms, 16 k-points, spin-polarised): from 31 s to 56 s (both of those: 4 steps) on 16 vCPUs (AMD EPYC), summing to 3.0 min.", "Together these used 2.2 vCPU-hours.", "Its runs, timed or not, include those on the perfect crystal, but not any shared ones behind its elements' energies and its competing phases."]}}